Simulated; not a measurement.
{"series": "The Σ3 (111)[1-10] symmetric tilt boundary in fcc crystals", "what_changes": "the crystal", "about": "These values are gathered from the members' own records, and the series may have further members that aren't given here. A pair of members is compared in the methods that have both. The methods disagree on it if two put it in opposite orders, each by more than any stated margin, and it's otherwise too close to tell if one is within that margin. Signs are counted likewise. A percentage is null where the mean size is within the margin. Agreement between methods doesn't show that they're right.", "quantities": [{"quantity": "the boundary's energy, in J/m²", "methods_and_checks": [{"for": ["Ag", "Al", "Au", "Cu", "Ir", "Rh"], "about": "DFT at 0 K in the DFT code, on the lowest form that a search with potentials found, but for any that was set aside. r²SCAN relaxed it, and PBEsol and RPBE are single points, scaled to their own bulk volumes. The parted faces keep the boundary's repeat, with no larger reconstruction, and may keep part of the boundary. This sort missed its lab check, of clean boundaries in metals. The median of three of our higher-energy boundaries stood for a polycrystal. The energies were measured hot, and ours are at 0 K. Works of separation are unchecked."}, {"for": ["Co", "Ni", "Pd", "Pt"], "about": "DFT at 0 K in the DFT code, on the lowest form that a search with potentials found, but for any that was set aside. The parted faces keep the boundary's repeat, with no larger reconstruction, and may keep part of the boundary. This sort missed its lab check, of clean boundaries in metals. The median of three of our higher-energy boundaries stood for a polycrystal. The energies were measured hot, and ours are at 0 K. Works of separation are unchecked."}], "members": [{"member": "Ag", "r²SCAN": 0.007, "PBEsol": 0.009, "RPBE": 0.005}, {"member": "Al", "r²SCAN": 0.067, "PBEsol": 0.056, "RPBE": 0.054}, {"member": "Au", "r²SCAN": 0.016, "PBEsol": 0.016, "RPBE": 0.013}, {"member": "Co"}, {"member": "Cu", "r²SCAN": 0.024, "PBEsol": 0.02, "RPBE": 0.019}, {"member": "Ir"}, {"member": "Ni"}, {"member": "Pd"}, {"member": "Pt"}, {"member": "Rh", "r²SCAN": 0.132, "PBEsol": 0.122, "RPBE": 0.107}]}, {"quantity": "the work of separation, in J/m²", "methods_and_checks": [{"for": ["Ag", "Al", "Au", "Cu", "Ir", "Rh"], "about": "DFT at 0 K in the DFT code, on the lowest form that a search with potentials found, but for any that was set aside. r²SCAN relaxed it, and PBEsol and RPBE are single points, scaled to their own bulk volumes. The parted faces keep the boundary's repeat, with no larger reconstruction, and may keep part of the boundary. This sort missed its lab check, of clean boundaries in metals. The median of three of our higher-energy boundaries stood for a polycrystal. The energies were measured hot, and ours are at 0 K. Works of separation are unchecked."}, {"for": ["Co", "Ni", "Pd", "Pt"], "about": "DFT at 0 K in the DFT code, on the lowest form that a search with potentials found, but for any that was set aside. The parted faces keep the boundary's repeat, with no larger reconstruction, and may keep part of the boundary. This sort missed its lab check, of clean boundaries in metals. The median of three of our higher-energy boundaries stood for a polycrystal. The energies were measured hot, and ours are at 0 K. Works of separation are unchecked."}], "members": [{"member": "Ag", "r²SCAN": 1.84, "PBEsol": 2.03, "RPBE": 1.11}, {"member": "Al", "r²SCAN": 1.82, "PBEsol": 1.91, "RPBE": 1.47}, {"member": "Au", "r²SCAN": 1.76, "PBEsol": 1.99, "RPBE": 1.05}, {"member": "Co"}, {"member": "Cu", "r²SCAN": 3.15, "PBEsol": 3.3, "RPBE": 2.25}, {"member": "Ir", "r²SCAN": 4.87, "PBEsol": 5.21, "RPBE": 4.03}, {"member": "Ni"}, {"member": "Pd"}, {"member": "Pt"}, {"member": "Rh", "r²SCAN": 4.39, "PBEsol": 4.78, "RPBE": 3.56}]}, {"quantity": "the excess volume, in Å³/Å²", "methods_and_checks": [{"for": ["Ag", "Al", "Au", "Cu", "Ir", "Rh"], "about": "DFT at 0 K in the DFT code, on the lowest form that a search with potentials found, but for any that was set aside. r²SCAN relaxed it, and PBEsol and RPBE are single points, scaled to their own bulk volumes. The parted faces keep the boundary's repeat, with no larger reconstruction, and may keep part of the boundary. This sort missed its lab check, of clean boundaries in metals. The median of three of our higher-energy boundaries stood for a polycrystal. The energies were measured hot, and ours are at 0 K. Works of separation are unchecked."}, {"for": ["Co", "Ni", "Pd", "Pt"], "about": "DFT at 0 K in the DFT code, on the lowest form that a search with potentials found, but for any that was set aside. The parted faces keep the boundary's repeat, with no larger reconstruction, and may keep part of the boundary. This sort missed its lab check, of clean boundaries in metals. The median of three of our higher-energy boundaries stood for a polycrystal. The energies were measured hot, and ours are at 0 K. Works of separation are unchecked."}], "members": [{"member": "Ag", "r²SCAN": 0.01}, {"member": "Al", "r²SCAN": 0.02}, {"member": "Au", "r²SCAN": 0.02}, {"member": "Co"}, {"member": "Cu", "r²SCAN": 0.0}, {"member": "Ir", "r²SCAN": 0.0}, {"member": "Ni"}, {"member": "Pd"}, {"member": "Pt"}, {"member": "Rh", "r²SCAN": 0.0}]}]}